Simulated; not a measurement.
{"formula": "CaSbO2Cl", "space_group": "Cmcm", "property": "electric field gradients and quadrupole couplings", "method": {"name": "r²SCAN", "program": "dft", "known_error": "In our tests on 74 crystals, 83 quadrupole couplings of various elements lay typically 10% from the measured ones, and within 25% four times in five, though small ones can be far off."}, "notes": ["The gradients are for atoms at rest. Vzz is the tensor's principal value of largest size. A coupling is the size of eQVzz/h, for the isotope's tabulated quadrupole moment Q (Stone, IAEA, INDC(NDS)-0833, 2021).", "Spin–orbit coupling is left out, which can move the gradients at and beside Sb. In our tests it moved some heavy elements' by next to nothing, and Bi's in Bi₂Se₃ by over half.", "The remaining notes are on the crystal's structure and ground state.", "The gap in r²SCAN is typically 20 to 30% too narrow, by our tests."], "caution": "Some of these results are doubtful; see the notes after them.", "structure": {"cell": {"a": 5.518, "b": 11.613, "c": 5.377}, "sites": [["Ca", "4c", 0, 0.1104, 0.25], ["Sb", "4c", 0, 0.4182, 0.25], ["O", "8e", 0.2683, 0, 0], ["Cl", "4c", 0, 0.758, 0.25]], "relaxed_in": "r²SCAN", "starting_structure": "a calculated one from the Open Quantum Materials Database"}, "values": {"sites": {"Ca": {"Vzz_1e21_V_per_m2": 1.54, "asymmetry": 0.17, "isotope": "43Ca", "quadrupole_coupling_size_MHz": 1.52, "highest_NQR_line_MHz": 0.324}, "Sb": {"Vzz_1e21_V_per_m2": -30.2, "asymmetry": 0.17, "isotope": "121Sb", "quadrupole_coupling_size_MHz": 396, "highest_NQR_line_MHz": 118}, "O": {"Vzz_1e21_V_per_m2": 5.84, "asymmetry": 0.81, "isotope": "17O", "quadrupole_coupling_size_MHz": 3.62, "highest_NQR_line_MHz": 0.987}, "Cl": {"Vzz_1e21_V_per_m2": -0.97, "asymmetry": 0.46, "Vzz_axis": "along b", "isotope": "35Cl", "quadrupole_coupling_size_MHz": 1.91, "highest_NQR_line_MHz": 0.988}}}, "ground_state": {"method": "r²SCAN", "program": "dft", "energy_above_hull_meV_per_atom": 11, "magnetic_order": "none"}, "notes_on_the_results": {"notes": ["By Löwdin's projections, Cl's p orbital along the axis of Vzz holds 1.87 electrons, and the two across it 1.86 each on average. These counts move charge from anions to cations, so they compare only between sites with like neighbours, and to about 0.03 electron. In our tests an imbalance of under 0.2 electron followed the gradient poorly.", "Where the asymmetry is near 1, Vzz's sign and axis say little.", "The remaining notes are on the crystal's structure and ground state.", "The crystal lies 11 meV per atom above another structure of this formula, one from OQMD in space group P2_1/m."]}, "run_times": {"this_property": ["r²SCAN single point with electric field gradients (10 atoms, 240 k-points): 16 s on 4 vCPUs (Intel Xeon).", "r²SCAN single point (10 atoms, 240 k-points): 20 s on 4 vCPUs (Intel Xeon).", "Together these used 2.4 vCPU-minutes."]}}